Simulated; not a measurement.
{"property": "XPS core-level shifts at a defect", "host": "β-Ga₂O₃", "formula": "Ga2O3", "space_group": "C2/m", "defect": "Al on a site of Ga", "symbol": "Al_Ga(0)", "charge": 0, "series": ["Core-level shifts of the host's atoms around a guest on a site of Ga in β-Ga₂O₃"], "method": "Every value is calculated by DFT, and not measured, in the plane-wave PAW program VASP 6.6.1. The cell has 170 sites, on a lattice from r²SCAN in our DFT code, with one mean-value k-point, a cutoff of 410 eV, a finer grid for the density than usual and the PAW files Al_GW, Ga_d_GW and O. The start is the lowest state of this charge in an earlier search of many sites, shapes and spins, in r²SCAN and HSE06. Its relaxation is in the meta-GGA r²SCAN, as a closed shell. That state's bonds, charges and core levels are used to choose at most three atoms, within 5.5 Å of the defect. On that structure, r²SCAN, the screened hybrid HSE06 and the GGA PBEsol give each one's binding energy as the difference of two total energies (ΔSCF), without and with a whole core hole. Its electron leaves the cell, the valence electrons relax, and the atoms and the other core electrons are held. The hole has no spin, and there is no spin–orbit coupling. Such an energy holds a constant of the PAW file, so only its shift is given, from a reference in the same supercell. Our own code aligns each cell with the perfect one by its far atoms' core levels, and takes out the potential of a charged defect's images, as Kumagai and Oba's point charges (Phys. Rev. B 89, 195205) in the crystal's calculated static permittivity. Bader charges are from critic2, with the smooth valence density summed in the whole density's basins, so they can differ from all-electron ones. The warm-ups start from neutral atoms' density, which in a charged cell draws a harmless warning from VASP's mixer (BRMIX).", "definitions": "A positive shift is to a higher binding energy. It's that between two peaks of one sample, with one Fermi level, in the limit of few defects. A defect that moves the Fermi level also moves all the peaks together, which isn't counted. A charged defect's own potential is counted, with no screening by free carriers or by a nearby defect of the other sign. The initial-state part is from the Kohn–Sham core level in the ground state, and the screening part is the rest, which is negative where the electrons screen the hole better than at the reference. The final state is the one that an SCF with a closed shell reached, and there are no satellites, widths or intensities. Few atoms lie beside a dilute defect, so a shift doesn't show that its peak could be seen. A small v is a vacancy.", "lab_check": "This method missed its lab check, whose mark was a mean miss of 25%. On 36 shifts of a host's atom with one or two known bonds changed, r²SCAN's mean miss was 0.63 eV, or 56% of the measured shifts' mean size (59% in HSE06 and 52% in PBEsol). Of the 34 that were measured at 0.3 eV or more, it gave 33 the right sign and 1 almost no shift, but it gave the smaller shift of Si–H in silicon the wrong sign. All are lines of O, C, Si, Ge or As, so no metal's line was checked, and none was measured at a lone defect in a bulk crystal. They are of the same bond at a surface, at an interface or in a film, where its strain, screening and charge differ. Our shift was too large in 13 of the 14 where our defect was charged (mostly O–H), and too small in 15 of the 22 where it was neutral. On 6 shifts between two forms of a guest, mostly in heavily doped or implanted samples, r²SCAN's mean miss was 2.55 eV (89%), with every sign right. Most of that miss is from two shifts in SiO₂ between forms of opposite charge, which it made about 2.5 times too large.", "known_error": "In our tests in r²SCAN, a cell about twice as large moved 35 shifts at 16 charged defects by a mean 0.02 eV (1.5% of their mean size) and at most 0.08, and 12 shifts at 6 neutral ones by a mean 0.04 eV (6%) and at most 0.15, at a deep defect in silicon. A cutoff of 600 eV with harder PAW files for the light elements moved 20 shifts by a mean 0.01 eV (0.7%). Like atoms' core levels in the perfect cells differ by up to 0.04 eV, and mostly by under 0.01, so a shift of under 0.1 eV means little. Searching 61 defects again, with three times the random moves, found a lower state at 7 of their 183 stable charges (4%).", "notes": ["Al's own line isn't given, as this defect is the reference for Al's other forms in this crystal."], "lines": [{"line": "O 1s", "atom": "O3", "which": "the O whose bonds the defect changes most, or one of several such, which is on or near a site of its own, 1.9 Å from the nearest part of the defect", "neighbours_in_r²SCAN": "2 Ga at 1.84 to 1.95 Å and 1 Al at 1.88 Å", "Bader_charge_in_r²SCAN_e": -1.4, "against": "the line of O on the same kind of site in the perfect crystal", "shift_eV": {"r²SCAN": 0.0, "HSE06": -0.01, "PBEsol": -0.01}, "shift_from_the_mean_line_of_all_its_sites_eV": {"r²SCAN": -0.23, "HSE06": -0.24, "PBEsol": -0.23}, "agreement_between_methods": "The three methods agree that it's within 0.1 eV of zero. They span 0.01 eV.", "parts_in_r²SCAN_eV": {"initial_state": -0.17, "screening": 0.17}, "alignment_and_images_included_in_r²SCAN_eV": -0.01, "reference_sites_in_r²SCAN": [{"share": 0.33, "neighbours": "4 Ga at 1.87 to 2.08 Å", "Bader_charge_e": -1.31, "shift_from_the_mean_eV": 0.1}, {"share": 0.33, "neighbours": "3 Ga at 1.84 to 1.94 Å", "Bader_charge_e": -1.3, "shift_from_the_mean_eV": 0.12}, {"is_this_atom's": true, "share": 0.33, "neighbours": "3 Ga at 1.84 to 1.94 Å", "Bader_charge_e": -1.3, "shift_from_the_mean_eV": -0.22}]}, {"line": "Ga 2p", "atom": "Ga9", "which": "of the Ga at and around the defect, the one with the largest initial-state shift, which is on or near a site of its own, 3.0 Å from the nearest part of the defect", "neighbours_in_r²SCAN": "6 O at 1.93 to 2.09 Å", "Bader_charge_in_r²SCAN_e": 1.99, "against": "the line of Ga on the same kind of site in the perfect crystal", "shift_eV": {"r²SCAN": 0.03, "HSE06": 0.03, "PBEsol": 0.03}, "shift_from_the_mean_line_of_all_its_sites_eV": {"r²SCAN": -0.01, "HSE06": -0.01, "PBEsol": -0.04}, "agreement_between_methods": "The three methods agree that it's within 0.1 eV of zero. They span 0.00 eV.", "parts_in_r²SCAN_eV": {"initial_state": 0.03, "screening": 0.0}, "alignment_and_images_included_in_r²SCAN_eV": -0.01, "reference_sites_in_r²SCAN": [{"share": 0.5, "neighbours": "4 O at 1.84 to 1.87 Å", "Bader_charge_e": 1.91, "shift_from_the_mean_eV": 0.04}, {"is_this_atom's": true, "share": 0.5, "neighbours": "6 O at 1.94 to 2.08 Å", "Bader_charge_e": 2.0, "shift_from_the_mean_eV": -0.04}]}], "structure_in_r²SCAN": {"shape": "One Al lies on a 6-fold site of Ga, with 6 O at 1.88 to 2.00 Å. The site of Ga that holds Al is of kind 2 of 2, which has 6 O at 1.94 to 2.07 Å in the perfect crystal.", "largest_force_eV_per_Å": 0.02, "triplet_above_the_closed_shell_at_this_structure_and_k_point_eV": 3.61, "nearest_and_most_shifted_atoms": {"columns": "atom, x, y and z (Å from the defect's middle), Bader charge (e), and initial-state shift (eV; Ga 2p and O 1s) from its own site in the perfect crystal, or for one of the defect's own atoms from its reference", "rows": ["Al1 0.000 0.000 0.000 +2.53 –", "O2 -1.848 0.000 -0.330 -1.39 -0.13", "O3 0.330 -1.452 -1.152 -1.40 -0.17", "O4 0.330 1.453 -1.152 -1.40 -0.17", "O5 1.841 0.001 0.634 -1.39 -0.13", "O6 -0.170 1.462 1.353 -1.38 -0.09", "O7 -0.172 -1.463 1.352 -1.38 -0.09", "Ga8 0.009 3.015 -0.035 +1.99 +0.03", "Ga9 0.005 -3.017 -0.035 +1.99 +0.03", "Ga10 1.717 -1.512 2.055 +2.00 +0.01", "Ga11 1.718 1.515 2.055 +2.00 +0.01", "Ga12 3.205 0.000 -0.640 +1.91 -0.01", "Ga13 -0.103 -1.507 -2.937 +1.91 -0.01", "Ga14 -0.104 1.511 -2.937 +1.91 -0.02", "Ga15 -2.874 -1.504 -0.635 +1.91 +0.01", "Ga16 -2.876 1.504 -0.635 +1.91 +0.01", "O17 -1.105 0.002 -3.266 -1.30 -0.07", "O18 -2.503 -0.001 2.400 -1.30 -0.04"]}, "primitive_cell_Å": ["0.0000 3.0398 0.0000", "-1.3888 0.0000 5.6410", "6.1283 -1.5199 0.0022"], "supercell_matrix": [[-2, -2, -1], [-4, 1, 0], [1, -1, -2]], "nearest_image_Å": 12.6}, "run_times": ["r²SCAN relaxation in VASP, with core levels and a triplet's single point (170 atoms): 2,228 s on 16 vCPUs (AMD EPYC).", "r²SCAN relaxation of the perfect cell in VASP, with core levels (170 atoms): 1,010 s on 16 vCPUs (AMD EPYC).", "r²SCAN single point in VASP, and its Bader charges in critic2, 2 runs (170 atoms): 614 to 876 s each on 16 vCPUs (AMD EPYC).", "r²SCAN single points without a core hole and with each, in VASP, from a semilocal warm-up, 3 runs (170 atoms): 1,208 to 2,180 s each on 16 vCPUs (AMD EPYC).", "HSE06 single point without a core hole, in VASP, from a semilocal warm-up, 2 runs (170 atoms): 2,395 to 2,408 s each on 16 vCPUs (AMD EPYC).", "HSE06 single point with a core hole, in VASP, from a semilocal warm-up, 7 runs (170 atoms): 2,048 to 3,430 s each on 16 vCPUs (AMD EPYC, Intel Xeon).", "PBEsol single points without a core hole and with each, in VASP, from a semilocal warm-up, 3 runs (170 atoms): 679 to 1,101 s each on 16 vCPUs (AMD EPYC).", "PBEsol single point without a core hole, in VASP, from a semilocal warm-up (170 atoms): 371 s on 16 vCPUs (AMD EPYC)."]}